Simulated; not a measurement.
{"formula": "ScHf2Pd2", "space_group": "P4/mbm", "property": "plasma frequency and Fermi velocity", "method": {"name": "r²SCAN", "program": "The DFT code and BoltzTraP2 26.3.1", "known_error": "In our tests on 28 metals, its plasma frequencies missed the measured ones by 13% in the median and were mostly too high, most of all in the magnets Fe and FeSn, at 1.7 and 2.6 times the measured."}, "notes": ["BoltzTraP2 interpolated the bands from 686 irreducible k-points. The sums over the Fermi surface are at 300 K, without spin–orbit coupling. The plasma frequency is Drude's, unscreened. All electrons are taken to have one mean free path λ, which isn't calculated. Correlations that make electrons heavier are left out."], "values": {"plasma_frequency_eV": 2.81, "rms_fermi_velocity_1e5_m_per_s": 2.67, "resistivity_times_mean_free_path_1e-16_ohm_m2": 17.5, "lowest_plasma_frequency_eV": 2.46, "highest_plasma_frequency_eV": 2.97, "resistivity_times_mean_free_path_along_best_axis_1e-16_ohm_m2": 15.8, "resistivity_times_mean_free_path_along_worst_axis_1e-16_ohm_m2": 22.6}, "structure": {"cell": {"a": 7.666, "c": 3.303}, "sites": [["Sc", "2a", 0, 0, 0], ["Hf", "4h", 0.1681, 0.6681, 0.5], ["Pd", "4g", 0.371, 0.871, 0]], "relaxed_in": "r²SCAN", "starting_structure": "a calculated one from the Alexandria database"}, "ground_state": {"method": "r²SCAN", "program": "dft", "energy_above_hull_meV_per_atom": 118, "magnetic_order": "none"}, "notes_on_the_results": {"notes": ["The plasma frequency is 2.97 eV in the ab plane and 2.46 along c, with a root mean square of 2.81. On their own k-mesh, these sums have 0.83 states per eV and atom at the Fermi level.", "The resistivity times λ is 15.8 × 10⁻¹⁶ Ω m² in the ab plane and 22.6 along c, with a harmonic mean of 17.5."]}, "run_times": {"this_property": ["r²SCAN single point with band energies (10 atoms, 216 k-points, bands at 54 k-points): 30 s on 4 vCPUs (Intel Xeon).", "r²SCAN single point with band energies, 6 runs (10 atoms, 216 k-points): from 13 s to 53 s (both of those: bands at 320 k-points) on 16 vCPUs, summing to 2.8 min.", "BoltzTraP2, band interpolation and Boltzmann transport, 4 runs (10 atoms, 11 bands): from 4 s (120 irreducible k-points) to 6 s (686 irreducible k-points) on 4 vCPUs (AMD EPYC), summing to 21 s.", "Together these used 49 vCPU-minutes."]}}